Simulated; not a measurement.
{"formula": "Fe14AlSi", "space_group": "P4/mmm", "property": "Bader charges", "method": {"name": "r²SCAN, with Bader's analysis of the density", "program": "our DFT code", "known_error": "In our tests on over 100 crystals, our DFT code's and VASP's mean charges of an element differed by 0.01 e in the median, and by about 0.3 e at most, in perchlorates, where our DFT code's match a calculation with all the electrons."}, "notes": ["Sites are numbered by element in the order of the structure's list, and are given only where an element's atoms differ by 0.05 e or more.", "A Bader charge is not an oxidation state: in a salt it's usually smaller, and in an alloy it also counts how the atoms share the space.", "Our own script averages the atoms' charges, and gives any maximum of the density on a bond between two like atoms of a non-metal or metalloid to those atoms.", "Electrons between the atoms, as in an electride, count as an atom's unless the density has a maximum there.", "The remaining notes are on the crystal's structure and ground state.", "r²SCAN puts the magnetic metals Cr, Fe and Co too low in energy beside many of their compounds, so one that has been made can seem unstable, most of all where that element is among its competing phases.", "r²SCAN can give a metal moments that are too large, or that the real one lacks, and can choose the wrong order."], "values": {"mean_charges_e": {"Fe": -0.07, "Al": 1.39, "Si": -0.35}, "charges_of_unlike_sites_e": {"Fe1": -0.07, "Fe2": 0.02, "Fe3": 0.01, "Fe4": 0.06, "Fe5": -0.14}, "mean_basin_volumes_Å3": {"Fe": 11.9, "Al": 7.5, "Si": 13.8}}, "structure": {"cell": {"a": 5.747, "c": 5.677}, "sites": [["Fe", "1a", 0, 0, 0], ["Fe", "1c", 0.5, 0.5, 0], ["Fe", "2e", 0, 0.5, 0.5], ["Fe", "2f", 0, 0.5, 0], ["Fe", "8r", 0.2523, 0.2523, 0.2458], ["Al", "1b", 0, 0, 0.5], ["Si", "1d", 0.5, 0.5, 0.5]], "relaxed_in": "r²SCAN", "starting_structure": "a calculated one from the Alexandria database"}, "ground_state": {"method": "r²SCAN", "program": "our DFT code", "energy_above_hull_meV_per_atom": 11, "magnetic_order": "ferromagnetic"}, "run_times": {"this_property": ["Our DFT code, r²SCAN single point with Bader charges (16 atoms, 1,134 k-points, spin-polarised): 93 s on 16 vCPUs (AMD EPYC)."]}}